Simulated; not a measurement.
{"material": "amorphous SiO₂/largely crystalline HfO₂ with an oxide layer of 50% Al and 50% Bi", "family": "dipole layers between amorphous silica and largely crystalline hafnia", "design": {"dopant": "Bi", "codopant": "Al", "share": 50}, "added_cations_1e14_per_cm2": {"Al": 3.63, "Bi": 3.63}, "method": "Learned potentials made this structure. NEP89 quenched the two films, and PET-MAD relaxed them, and then, with every mass set to 25 u, melted the middle of the stack at 5000 K, held it at 3200 K for 4.5 ps, cooled it to 1400 K in 9 ps and then to 100 K, and relaxed it. r²SCAN at 500 eV (PAW, Γ point, dipole correction) then relaxed it for up to 12 steps, towards 0.12 eV/Å. Atoms tagged 0 stayed where the potentials put them, and those tagged 2 moved as one body. The undoped stacks' and crystalline oxides' values were calculated beforehand in the DFT code, with the same PAW files. A threshold shift is the vacuum step of a blank, which is the same stack with a layer of HfO₂, less this stack's.", "check_against_measurements": "This method missed its check: for six elements, differences between mean shifts were 0.32 V off, where 0.25 was allowed and predicting no change gives 0.44. That supports a large change's direction, and not its size. The other quantities are unchecked. Measured with Al alone, in other stacks: +40 mV for each 10¹⁴/cm² (Suarez-Segovia et al., IEEE Electron Device Letters), and +0.12 V for 0.56 nm of its oxide (Zheng et al., IEEE Transactions on Electron Devices, 2022). No measured shift was compared for Bi.", "limits": "There is no silicon channel, gate metal or fixed charge, and the layer was put at the interface by hand. The potentials have no explicit long-range electrostatics. PET-MAD's energies favour large dipoles more than r²SCAN's do, so it probably exaggerates differences between layers. The slab's free faces can set its gap. The melt's height is fixed by an assumed volume for each oxide, which the added thickness mostly repeats.", "note": "This is one small glass. Its step scatters from glass to glass by 0.6 to 1.2 V, depending on the layer, so only the mean of many is a prediction. A state's shares are as the DFT code divides it among the atoms, and another division would give other shares.", "zero_of_the_shifts": "The blank only adds HfO₂ to HfO₂, which should shift nothing, yet its vacuum step lies 0.26 ± 0.05 V from that of the stack with no layer, for an unknown cause. So the zero of these shifts is unsure by about that much, and those from the blank were mostly more negative than the measured ones.", "threshold_shift_of_all_cells_V": {"mean": -0.333, "standard_error": 0.073, "cells": 126, "mean_from_the_stack_with_no_layer": -0.07}, "r2SCAN": {"vacuum_step_hafnia_less_silica_eV": -0.701, "slab_gap_eV": 3.296, "highest_filled_state_shares": {"O": 0.93, "Si": 0.0, "Hf": 0.05, "Bi": 0.02, "Al": 0.0}, "lowest_empty_state_shares": {"O": 0.42, "Si": 0.0, "Hf": 0.05, "Bi": 0.51, "Al": 0.01}, "threshold_shift_V": -0.892, "largest_force_left_eV_per_angstrom": 0.049, "dopants": {"Al": {"effective_coordination_number": 3.74, "oxygen_bond_angstrom": 1.772, "share_of_its_oxygens_on_Si": 0.58, "share_of_its_oxygens_on_Hf": 0.17}, "Bi": {"effective_coordination_number": 4.32, "oxygen_bond_angstrom": 2.244, "share_of_its_oxygens_on_Si": 0.0, "share_of_its_oxygens_on_Hf": 0.93}}, "Si_O_Si_bridges": 45, "oxygens_on_one_Si": 6, "O_O_bonds": 0}, "structure_from_the_learned_potentials": {"cell_angstrom": [10.5, 10.5, 29.0], "elements": "O O O Si O O Si O O Si Si Si O O Si Si O Si O Si O Si Si Si O O Si O Si O O O Si Si O O Si O O Si O O Si O O O O O O O O O O Si O Si Si O O Si O O O O O O O O Si O O O O O O O Hf Hf Hf Hf Hf Hf O Hf O Hf O O O O Hf O Hf O O O Hf O O Hf O O O O O O Hf Hf O O O O Hf Hf O O O O O O O O O O Hf O O O O O Hf Hf Hf Hf O Hf O Hf O O O O O Hf Bi O O O Bi O Al O Bi Al O O Bi O O Al O Al O O", "tags": "10010000100000111011110111110010001010000100001011110011000110000111010121122221211111121222112222112211111121212121211121222121221122221212122111111111111111111111", "positions_angstrom": [[1.447, 10.3, 12.932], [1.394, 6.51, 7.416], [8.62, 4.161, 5.158], [0.538, 6.684, 11.007], [8.257, 10.079, 8.698], [5.277, 7.773, 5.63], [3.845, 8.242, 6.198], [9.301, 0.424, 6.597], [4.992, 8.462, 10.041], [4.896, 7.31, 8.909], [1.675, 0.043, 8.784], [8.517, 4.153, 8.286], [9.757, 8.275, 7.33], [2.667, 0.768, 7.747], [8.408, 10.397, 10.3], [6.738, 2.01, 11.134], [5.445, 2.355, 12.022], [6.628, 7.547, 6.484], [4.381, 5.963, 9.647], [2.564, 0.201, 11.874], [3.971, 2.244, 9.854], [7.643, 8.049, 11.992], [4.367, 3.67, 6.201], [4.714, 8.454, 11.633], [9.582, 0.92, 10.771], [9.867, 5.596, 11.552], [8.208, 5.525, 11.11], [0.697, 7.884, 12.112], [2.022, 5.938, 6.033], [6.277, 7.185, 8.051], [8.713, 9.166, 11.395], [3.202, 4.806, 6.067], [3.911, 0.792, 6.736], [8.727, 9.536, 7.248], [6.474, 2.623, 9.619], [3.847, 7.892, 7.802], [9.45, 1.714, 12.24], [3.892, 2.138, 5.778], [4.679, 3.568, 7.79], [0.535, 7.675, 8.136], [0.061, 2.708, 6.327], [8.008, 2.467, 12.003], [7.195, 4.681, 5.829], [7.486, 8.92, 6.416], [1.434, 8.998, 8.38], [0.747, 5.16, 5.316], [8.312, 7.441, 13.306], [3.81, 9.864, 5.956], [10.469, 7.194, 9.585], [6.95, 0.427, 10.789], [6.153, 8.552, 12.372], [2.935, 1.761, 12.182], [7.202, 4.192, 7.367], [10.064, 4.243, 5.978], [7.631, 6.999, 10.747], [3.505, 5.784, 11.024], [5.148, 2.332, 8.719], [7.341, 6.294, 5.768], [0.371, 0.977, 8.583], [3.985, 2.71, 11.413], [2.121, 0.038, 10.326], [2.702, 7.331, 5.444], [9.688, 4.899, 7.429], [8.979, 2.593, 8.403], [5.714, 4.137, 5.351], [1.939, 5.978, 10.663], [3.712, 4.297, 11.598], [8.246, 4.713, 9.745], [9.943, 1.676, 7.451], [1.303, 5.57, 13.392], [5.21, 1.019, 7.732], [6.491, 3.648, 19.942], [10.004, 0.806, 23.842], [7.335, 7.188, 17.868], [10.083, 4.383, 20.144], [1.254, 3.2, 21.826], [3.007, 4.617, 22.307], [1.254, 1.954, 23.413], [8.26, 7.199, 23.417], [10.174, 5.629, 18.175], [6.506, 4.618, 22.306], [8.41, 3.146, 19.592], [4.116, 3.824, 17.878], [8.172, 8.069, 19.745], [2.297, 7.671, 15.173], [3.056, 0.186, 18.549], [6.912, 6.357, 15.297], [8.266, 8.448, 21.834], [10.09, 1.854, 19.816], [1.256, 5.727, 22.026], [10.007, 9.863, 22.32], [1.258, 8.449, 21.833], [1.272, 3.023, 19.645], [0.07, 8.466, 14.461], [10.01, 8.495, 23.796], [3.006, 8.497, 23.79], [8.256, 1.952, 23.412], [3.004, 3.25, 23.782], [1.273, 4.396, 18.101], [0.893, 8.407, 16.437], [10.005, 3.248, 23.787], [4.755, 0.479, 22.023], [9.97, 9.58, 20.209], [2.908, 9.579, 20.206], [6.684, 7.026, 20.428], [1.578, 6.983, 17.897], [4.928, 7.792, 19.861], [3.124, 5.582, 18.345], [4.758, 5.731, 22.018], [2.963, 4.318, 20.159], [6.503, 3.248, 23.777], [5.005, 5.956, 19.041], [3.004, 9.865, 22.316], [6.542, 10.5, 18.198], [3.011, 6.054, 23.835], [8.62, 4.393, 18.022], [8.258, 0.475, 22.027], [10.313, 10.329, 16.409], [9.456, 0.488, 13.312], [2.883, 1.762, 19.873], [3.005, 0.809, 23.838], [1.17, 9.455, 18.314], [1.253, 0.477, 22.028], [4.753, 3.205, 21.823], [6.505, 9.866, 22.315], [8.434, 9.418, 18.144], [6.507, 6.055, 23.834], [2.701, 10.21, 16.392], [8.261, 3.2, 21.825], [8.258, 5.728, 22.023], [9.934, 0.275, 18.548], [4.568, 3.0, 19.596], [4.754, 1.955, 23.407], [4.759, 7.201, 23.413], [10.006, 6.053, 23.839], [10.007, 4.615, 22.311], [6.492, 9.549, 20.013], [1.257, 7.2, 23.418], [4.445, 9.004, 18.148], [6.508, 8.497, 23.787], [2.985, 6.988, 19.972], [4.757, 8.453, 21.831], [6.503, 0.808, 23.836], [1.319, 8.101, 19.79], [6.235, 5.381, 17.29], [4.932, 1.194, 18.536], [9.281, 4.87, 14.385], [7.997, 1.435, 18.446], [4.358, 8.399, 15.955], [9.981, 7.024, 19.626], [1.25, 7.228, 13.798], [6.343, 9.717, 16.405], [1.28, 1.165, 15.772], [7.9, 5.772, 13.938], [7.394, 5.052, 12.388], [10.496, 2.887, 12.583], [8.015, 8.192, 16.016], [3.853, 9.718, 12.113], [3.962, 7.026, 12.006], [10.436, 4.541, 13.163], [1.3, 1.53, 17.91], [10.383, 9.493, 13.003], [9.898, 7.066, 16.712], [4.278, 6.395, 16.708]]}, "structure_after_r2SCAN": {"cell_angstrom": [10.5, 10.5, 29.0], "elements": "O O O Si O O Si O O Si Si Si O O Si Si O Si O Si O Si Si Si O O Si O Si O O O Si Si O O Si O O Si O O Si O O O O O O O O O O Si O Si Si O O Si O O O O O O O O Si O O O O O O O Hf Hf Hf Hf Hf Hf O Hf O Hf O O O O Hf O Hf O O O Hf O O Hf O O O O O O Hf Hf O O O O Hf Hf O O O O O O O O O O Hf O O O O O Hf Hf Hf Hf O Hf O Hf O O O O O Hf Bi O O O Bi O Al O Bi Al O O Bi O O Al O Al O O", "tags": "10010000100000111011110111110010001010000100001011110011000110000111010121122221211111121222112222112211111121212121211121222121221122221212122111111111111111111111", "positions_angstrom": [[1.383, 10.286, 12.883], [1.394, 6.51, 7.416], [8.62, 4.161, 5.158], [0.515, 6.628, 10.976], [8.257, 10.079, 8.698], [5.277, 7.773, 5.63], [3.845, 8.242, 6.198], [9.301, 0.424, 6.597], [4.97, 8.465, 10.036], [4.896, 7.31, 8.909], [1.675, 0.043, 8.784], [8.517, 4.153, 8.286], [9.757, 8.275, 7.33], [2.667, 0.768, 7.747], [8.404, 10.403, 10.293], [6.724, 1.998, 11.13], [5.425, 2.314, 12.019], [6.628, 7.547, 6.484], [4.37, 5.96, 9.632], [2.54, 0.183, 11.87], [3.966, 2.239, 9.848], [7.626, 8.044, 11.943], [4.367, 3.67, 6.201], [4.693, 8.442, 11.627], [9.572, 0.926, 10.758], [9.809, 5.575, 11.512], [8.154, 5.553, 11.058], [0.688, 7.86, 12.033], [2.022, 5.938, 6.033], [6.277, 7.185, 8.051], [8.721, 9.169, 11.396], [3.202, 4.806, 6.067], [3.911, 0.792, 6.736], [8.727, 9.536, 7.248], [6.47, 2.615, 9.62], [3.847, 7.892, 7.802], [9.425, 1.712, 12.23], [3.892, 2.138, 5.778], [4.679, 3.568, 7.79], [0.535, 7.675, 8.136], [0.061, 2.708, 6.327], [7.992, 2.475, 11.985], [7.195, 4.681, 5.829], [7.486, 8.92, 6.416], [1.434, 8.998, 8.38], [0.747, 5.16, 5.316], [8.287, 7.367, 13.216], [3.81, 9.864, 5.956], [10.459, 7.149, 9.555], [6.946, 0.417, 10.786], [6.144, 8.556, 12.342], [2.918, 1.739, 12.176], [7.202, 4.192, 7.367], [10.064, 4.243, 5.978], [7.615, 7.036, 10.666], [3.494, 5.762, 11.005], [5.148, 2.332, 8.719], [7.341, 6.294, 5.768], [0.371, 0.977, 8.583], [3.972, 2.689, 11.41], [2.126, 0.028, 10.317], [2.702, 7.331, 5.444], [9.688, 4.899, 7.429], [8.979, 2.593, 8.403], [5.714, 4.137, 5.351], [1.922, 5.914, 10.654], [3.724, 4.28, 11.592], [8.208, 4.715, 9.72], [9.943, 1.676, 7.451], [1.193, 5.548, 13.371], [5.21, 1.019, 7.732], [6.392, 3.564, 19.759], [9.904, 0.697, 23.643], [7.137, 7.174, 17.691], [9.989, 4.304, 19.935], [1.155, 3.09, 21.627], [2.907, 4.508, 22.108], [1.155, 1.845, 23.215], [8.161, 7.09, 23.218], [10.073, 5.543, 18.001], [6.407, 4.509, 22.107], [8.302, 3.078, 19.396], [4.0, 3.736, 17.676], [8.06, 7.981, 19.554], [2.196, 7.658, 15.071], [2.96, 0.116, 18.376], [6.738, 6.362, 15.127], [8.166, 8.339, 21.635], [9.98, 1.782, 19.638], [1.156, 5.618, 21.828], [9.908, 9.754, 22.121], [1.158, 8.34, 21.634], [1.176, 2.937, 19.453], [-0.033, 8.433, 14.343], [9.911, 8.386, 23.597], [2.906, 8.388, 23.591], [8.156, 1.843, 23.213], [2.904, 3.14, 23.583], [1.165, 4.31, 17.897], [0.761, 8.357, 16.317], [9.905, 3.139, 23.588], [4.656, 0.37, 21.824], [9.865, 9.496, 20.015], [2.814, 9.477, 20.01], [6.584, 6.93, 20.249], [1.45, 6.901, 17.722], [4.836, 7.689, 19.669], [3.005, 5.498, 18.144], [4.658, 5.622, 21.82], [2.856, 4.228, 19.958], [6.404, 3.139, 23.579], [4.897, 5.852, 18.85], [2.904, 9.756, 22.117], [6.447, 10.446, 18.019], [2.911, 5.945, 23.636], [8.489, 4.354, 17.839], [8.158, 0.366, 21.828], [10.22, 10.294, 16.253], [9.408, 0.487, 13.289], [2.789, 1.676, 19.693], [2.906, 0.7, 23.639], [1.073, 9.388, 18.149], [1.154, 0.368, 21.83], [4.654, 3.096, 21.624], [6.406, 9.757, 22.116], [8.332, 9.354, 17.95], [6.408, 5.946, 23.635], [2.631, 10.193, 16.226], [8.162, 3.09, 21.626], [8.159, 5.619, 21.824], [9.832, 0.21, 18.382], [4.47, 2.925, 19.394], [4.655, 1.846, 23.209], [4.659, 7.092, 23.214], [9.907, 5.944, 23.64], [9.908, 4.505, 22.112], [6.382, 9.452, 19.814], [1.158, 7.091, 23.219], [4.335, 8.92, 17.951], [6.409, 8.388, 23.588], [2.885, 6.893, 19.773], [4.657, 8.344, 21.632], [6.404, 0.699, 23.637], [1.221, 8.006, 19.609], [6.106, 5.317, 17.095], [4.842, 1.121, 18.368], [9.118, 4.789, 14.295], [7.894, 1.372, 18.269], [4.272, 8.339, 15.793], [9.866, 6.947, 19.439], [1.161, 7.214, 13.715], [6.228, 9.696, 16.219], [1.198, 1.13, 15.611], [7.768, 5.733, 13.847], [7.263, 5.065, 12.276], [10.482, 2.871, 12.564], [7.894, 8.181, 15.874], [3.82, 9.692, 12.123], [3.95, 7.01, 11.984], [10.342, 4.514, 13.139], [1.196, 1.462, 17.752], [10.305, 9.489, 12.925], [9.754, 7.026, 16.567], [4.15, 6.332, 16.531]]}, "run_times": ["melt and quench of 2 cells with the learned potential PET-MAD, 64 runs (164 atoms): 3,528 to 5,524 s each on 4 vCPUs (AMD EPYC).", "r²SCAN relaxation, 128 runs (164 atoms): 132 to 892 s each on 16 vCPUs (AMD EPYC, Intel Xeon).", "HSE06 single point, 4 runs (164 atoms): 434 to 742 s each on 16 vCPUs (AMD EPYC, Intel Xeon)."]}